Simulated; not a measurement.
{"formula": "K5AgO2S", "space_group": "P4/mmm", "property": "doping limits", "method": {"name": "r²SCAN+rVV10 supercells of the charged native defects, at one k-point, corrected for their size, and set against HSE06's band edges", "program": "VASP 6.6.1, with our DFT code for the band edges and the permittivity, and pydefect 0.10.1 for the correction", "known_error": "Where two crystals' limits differed by 0.75 eV or more, the one with the lower value had reached the higher measured carrier density in 26 of 26 p-type pairs, mostly against three oxides, and 36 of 47 n-type ones, and in wide gaps the limits can be too hopeful by 0.7 eV or more."}, "notes": ["The limits are from vacancies of K, Ag, O and S; interstitial K, Ag, O and S; the antisites O on K, O on Ag, S on K, S on Ag, K on O, K on S, Ag on O and Ag on S. Net charges are in brackets, with any spin. With its electrons paired, each is taken at its usual charges, or, if it has none, at growing charges of both signs, up to one that is too great for it, and beyond 4 only as far as its ions' full charges lead. Unpaired electrons are tried where one of those states has a level for them. A listed state needn't be the defect's stable one anywhere in the gap, and at a high charge may include carriers that the host traps beside it. The supercell has 54 atoms, and its images lie 11.6 Å apart. There, at one mean-value k-point, away from Γ, VASP relaxed 87 defect structures with PBEsol, and then, with r²SCAN+rVV10, each defect's best at each charge that it held. A relaxation stops, often at its first step in the second functional, once it is predicted to gain under 4 meV more in the first or 8 meV in the second, and that gain is counted. One that runs out of steps may have up to 50 meV left. The size correction (after Kumagai and Oba) uses a static permittivity of 7.2 to 8.4 by axis.", "A limit is the Fermi level at which the first of these native defects costs nothing, and says nothing of whether a dopant dissolves or is shallow.", "The remaining notes are on the crystal's structure and ground state.", "r²SCAN+rVV10 puts Cu's and Ag's filled d levels too high, so such a compound's gap is typically 0.6 to 1.1 eV too narrow, and can close."], "caution": "Some of these results are doubtful; see the notes after them.", "structure": {"cell": {"a": 5.166, "c": 9.114}, "sites": [["K", "1a", 0, 0, 0], ["K", "4i", 0, 0.5, 0.2394], ["Ag", "1b", 0, 0, 0.5], ["O", "2g", 0, 0, 0.2803], ["S", "1c", 0.5, 0.5, 0]], "relaxed_in": "r²SCAN+rVV10", "starting_structure": "a calculated one from the Open Quantum Materials Database"}, "values": {"host_band_gap_eV": 2.93, "p_type_limit_above_valence_band_eV": null, "n_type_limit_below_conduction_band_eV": 0.52, "growth_for_these_limits": "the only one that competing phases leave", "are_only_lower_bounds": true}, "ground_state": {"method": "r²SCAN+rVV10", "program": "our DFT code", "energy_above_hull_meV_per_atom": 33, "magnetic_order": "none"}, "notes_on_the_results": {"notes": ["Aligned by the mean electrostatic potential, HSE06's valence-band top lies 0.70 eV below r²SCAN+rVV10's, and its conduction-band bottom 0.47 eV above r²SCAN+rVV10's, whose gap is 1.76 eV with the supercell's settings. The chemical potentials are bounded by the crystal's competing phases, calculated in our DFT code with r²SCAN+rVV10 at 0 K, and by O₂ at 1000 K and 1 bar, with free energies from CODATA and the NIST-JANAF tables. Any lower form of its own formula is ignored. These energies put the crystal 33 meV per atom above its competing phases of other formulas, so it is taken as level with them, which narrows the chemical potentials' range or fixes them.", "p-type limit: not settled, since a calculation gave no energy for S on Ag (3+), which might pin first. The structures that did settle put it at 1.16 eV or more, counted from the valence-band top into the gap. With the Fermi level at that value, interstitial K (+) costs nothing. This is with chemical potentials, counted from the elements at 0 K, of −0.46 eV for K, 0.00 eV for Ag, −2.72 eV for O and −2.89 eV for S, in equilibrium with elemental Ag, solid K₂O from the Materials Project, solid K₂S from the Materials Project and solid K₂SO₄ from the Materials Project.", "In that growth, with the Fermi level at the valence-band top, the formation energies, in the order in which the donors would pin it, are −1.16 eV for interstitial K (+), −1.87 eV for the S vacancy (2+), −2.75 eV for K on S (3+), −1.75 eV for K on S (2+, spin 1/2), −0.65 eV for the S vacancy (+, spin 1/2), −0.57 eV for Ag on S (+), −0.02 eV for the O vacancy (+, spin 1/2), 0.10 eV for the O vacancy (2+), 0.81 eV for interstitial Ag (+), 0.86 eV for K on S (+), 1.66 eV for S on Ag (+, spin 1), 2.21 eV for Ag on O (+), 3.45 eV for O on Ag (+) and 3.79 eV for S on K (+). Where a defect costs more at a greater charge, by these energies it never takes that charge with the Fermi level in the gap. For S on K (3+), K on O (+), K on O (3+) and a lower form of Ag on O (+) there is only a rough estimate from PBEsol, by which each would pin the Fermi level later. Interstitial K (+) has 4 Ag at 3.50 to 3.53 Å, 8 K at 3.72 to 3.76 Å and 8 O at 4.05 to 4.12 Å.", "n-type limit: 0.52 eV, counted from the conduction-band bottom into the gap. With the Fermi level there, the K vacancy (−) costs nothing. This is in the same growth.", "In that growth, with the Fermi level at the conduction-band bottom, the formation energies, in the order in which the acceptors would pin it, are −0.52 eV for the K vacancy (−), −0.86 eV for interstitial O (2−), −0.84 eV for interstitial S (2−), 1.51 eV for O on K (3−), 1.28 eV for O on K (2−, spin 1/2), 0.69 eV for the Ag vacancy (−), 2.47 eV for S on K (3−), 2.42 eV for S on K (2−, spin 1/2), 2.32 eV for S on K (−) and 2.33 eV for O on K (−). Where a defect costs more at a greater charge, by these energies it never takes that charge with the Fermi level in the gap. For a lower form of O on K (3−), O on Ag (−), O on Ag (3−), a lower form of S on K (3−) and Ag on O (−) there is only a rough estimate from PBEsol, by which each would pin the Fermi level later. Around the K vacancy (−), its 2 nearest O (at first 2.55 Å away) move by under 0.05 Å on average.", "HSE06 often falls short in a gap this wide. DD-RSH-CAM, a hybrid whose exact exchange follows the crystal's screening in r²SCAN, puts the band edges 4.7 eV apart, by our DFT code and without spin–orbit coupling. In oxides that is often 0.5 eV or more too wide. With its edges in place of HSE06's, the same defects would give an n-type limit of 0.98 eV. In our tests on four oxides and nitrides, published n-type limits lay within about 0.2 eV of DD-RSH-CAM's, and three p-type ones between the two hybrids'.", "O on K (+), O on Ag (3+), O on Ag (2+), S on K (2+), Ag on O (3+), Ag on O (2+), Ag on S (3+), Ag on S (2+), interstitial O (−) and interstitial S (−) are left out, since each doesn't hold that charge here, and takes electrons from the valence band or from distant atoms. The S vacancy (2−), the S vacancy (−), K on O (−), K on S (−), Ag on O (3−) and Ag on S (−) are left out, since each doesn't hold that charge here, and gives electrons to the conduction band or to distant atoms. Whether a defect holds a charge was tested only in PBEsol or r²SCAN, so a state that is left out might be held with the Fermi level between r²SCAN's band edge and HSE06's. Ag on K wasn't calculated, being neutral at the ions' usual charges. But such an added ion may take another charge, so a limit may be too hopeful. One of the runs for S on Ag (+, spin 1) gave no usable energy, so a cheaper form may have been missed."]}, "run_times": {"this_property": ["Our DFT code, r²SCAN single point, 2 runs (9 atoms): 5 s (75 k-points) and 7 s (150 k-points) on 4 vCPUs.", "Our DFT code, r²SCAN single point with band energies, 3 runs (9 atoms): from 5 s (75 k-points, bands at 22 k-points) to 15 s (75 k-points, bands at 45 k-points) on 4 vCPUs (Intel Xeon), summing to 34 s.", "Our DFT code, HSE06 single point with band energies (9 atoms, 75 k-points, bands at 3 k-points): 51 s on 16 vCPUs (Intel Xeon).", "Our DFT code, r²SCAN DFPT Γ-point phonons, permittivity and Born charges with their ground state (9 atoms, 64 k-points, further k-points of its own for the field's response): 59 s on 4 vCPUs (Intel Xeon Platinum 8488C).", "pydefect, finite-size charge corrections, 110 runs: 2 to 5 s each on 4 vCPUs, summing to 4.8 min.", "Our DFT code, r²SCAN DFPT permittivity and Born charges with their ground state (9 atoms, 64 k-points, further k-points of its own for the field's response): 16 s on 4 vCPUs (Intel Xeon 6975P-C).", "Our DFT code, RPA@r²SCAN dielectric matrix at one q-point with its ground state (9 atoms, 4 k-points, 1,015 empty bands, 150 eV screening cutoff): 44 s on 16 vCPUs (Intel Xeon).", "Our DFT code, DD-RSH-CAM single point (9 atoms, 75 k-points): 37 s on 16 vCPUs (Intel Xeon).", "Our DFT code, DD-RSH-CAM's screened stand-in single point with band energies (9 atoms, 75 k-points, bands at 3 k-points): 75 s on 16 vCPUs (Intel Xeon).", "Its runs, timed or not, include those on the perfect crystal, and any on an element, but not those behind its hull of competing phases."]}}